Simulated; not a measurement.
{"formula": "La3PdPt2In3", "space_group": "P-62m", "property": "Bader charges", "method": {"name": "r²SCAN, with Bader's analysis of the density", "program": "our DFT code", "known_error": "In our tests on over 100 crystals, our DFT code's and VASP's mean charges of an element differed by 0.01 e in the median, and by about 0.3 e at most, in perchlorates, where our DFT code's match a calculation with all the electrons."}, "notes": ["A Bader charge is not an oxidation state: in a salt it's usually smaller, and in an alloy it also counts how the atoms share the space.", "Our own script averages the atoms' charges, and gives any maximum of the density on a bond between two like atoms of a non-metal or metalloid to those atoms.", "Electrons between the atoms, as in an electride, count as an atom's unless the density has a maximum there.", "The values leave out spin–orbit coupling."], "values": {"mean_charges_e": {"La": 1.5, "Pd": -1.1, "Pt": -1.63, "In": -0.05}, "mean_basin_volumes_Å3": {"La": 22.0, "Pd": 23.0, "Pt": 28.6, "In": 23.4}}, "structure": {"cell": {"a": 7.799, "c": 4.11}, "sites": [["La", "3f", 0.4173, 0, 0], ["Pd", "1a", 0, 0, 0], ["Pt", "2d", "1/3", "2/3", 0.5], ["In", "3g", 0.7551, 0, 0.5]], "relaxed_in": "r²SCAN", "starting_structure": "a calculated one from the Open Quantum Materials Database"}, "ground_state": {"method": "r²SCAN", "program": "our DFT code", "energy_above_hull_meV_per_atom": 0, "magnetic_order": "none"}, "run_times": {"this_property": ["Our DFT code, r²SCAN single point with Bader charges (9 atoms, 588 k-points): 40 s on 4 vCPUs (AMD EPYC)."]}}